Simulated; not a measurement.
{"formula": "Y4Fe7Ge6", "space_group": "Im-3m", "property": "magnetic moments under pressure", "method": {"name": "r²SCAN, from cells of slightly less and more volume with the shape and atoms relaxed, at 0 K", "program": "dft", "known_error": "In our tests of r²SCAN on three strongly magnetic metals, the net moment's fall with pressure was within 12% of the measured one in two of them, but three times too small in YFe₂, and in 29 crystals whose d ln m/d ln V was 1 or more, another meta-GGA found no magnetic order in half, and typically differed by a factor of two in the rest."}, "notes": ["The remaining notes are on the crystal's structure and ground state.", "r²SCAN puts the magnetic metals Cr, Fe and Co too low in energy beside many of their compounds, so one that has been made can seem unstable, most of all where that element is among its competing phases.", "r²SCAN can give a metal moments that are too large, or that the real one lacks, and can choose the wrong order."], "structure": {"cell": {"a": 8.338}, "sites": [["Y", "8c", 0.25, 0.25, 0.25], ["Fe", "2a", 0, 0, 0], ["Fe", "12d", 0.25, 0, 0.5], ["Ge", "12e", 0.3281, 0, 0]], "relaxed_in": "r²SCAN", "starting_structure": "a guess, made by putting other elements into a known structure and scaling its cell"}, "values": {"log_moment_slope_with_log_volume": 0.87, "hydrostatic_bulk_modulus_GPa": 93.6}, "ground_state": {"method": "r²SCAN", "program": "dft", "energy_above_hull_meV_per_atom": 205, "magnetic_order": "antiferromagnetic"}, "notes_on_the_results": {"notes": ["With 2% less and more volume (steps of 0.02 in ln V), and the shape and atoms relaxed, in the same magnetic order, the pressure changes by +1.95 and −1.80 GPa, which is a bulk modulus of 93.6 GPa.", "The integral of the spin density's size, which is 1.10 μB per atom, changes by −1.77% when squeezed and by +1.69% when stretched, so d ln m/d ln V is 0.87."]}, "run_times": {"this_property": ["r²SCAN relaxation in a fixed cell, 3 runs (34 atoms, 250 k-points, spin-polarised): from 2.2 min (2 steps) to 3.6 min (4 steps) on 16 vCPUs (Intel Xeon), summing to 8.6 min."]}}